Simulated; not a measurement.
{"formula": "Ti4CoSb2", "space_group": "I4/mcm", "property": "altermagnetism and spin splitting", "method": {"name": "r²SCAN", "program": "dft", "known_error": "Its classing of a given order agreed with a second analysis for all 137 antiferromagnets in our tests, so it is as sure as the calculated order and structure."}, "notes": ["The values leave out spin–orbit coupling.", "The remaining notes are on the crystal's structure and ground state.", "r²SCAN puts the magnetic metals Cr, Fe and Co too low in energy beside many of their compounds, so one that has been made can seem unstable, most of all where that element is among its competing phases."], "caution": "The crystal's structure or ground state is in some doubt; see the notes after the results.", "structure": {"cell": {"a": 10.335, "c": 4.833}, "sites": [["Ti", "16k", 0.08, 0.199, 0], ["Co", "4a", 0, 0, 0.25], ["Sb", "8h", 0.145, 0.645, 0]], "relaxed_in": "r²SCAN", "starting_structure": "a calculated one, made by putting other elements into a structure from the Materials Project or the Crystallography Open Database and relaxing it with the learned potential PET-OMat"}, "values": {"is_altermagnet": false, "largest_spin_moment_within_a_sphere_μB": 0.35}, "ground_state": {"method": "r²SCAN", "program": "dft", "energy_above_hull_meV_per_atom": 49, "magnetic_order": "antiferromagnetic", "kind_of_order_is_decided_in_this_method": false}, "notes_on_the_results": {"notes": ["In the calculated order, spins are parallel out to 2.93 Å, and opposed in all of the Ti–Ti pairs at 2.98 Å and in all at 3.13 Å. The real crystal's pattern can be another.", "It isn't an altermagnet, since a translation takes one spin's atoms to the other's, which makes the two spins' bands the same at every k-point. None of the orders that were searched is one.", "The remaining notes are on the crystal's structure and ground state.", "The magnetic order is undecided, since the lowest states are too close to rank with confidence. Only some starts reach its moments, and DFT often gives such a metal moments that the real one lacks, so this one's may not be real."]}}